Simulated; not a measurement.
{"formula": "Ti2Ni2Ag", "space_group": "P4/mbm", "property": "electric field gradients and quadrupole couplings", "method": {"name": "r²SCAN", "program": "our DFT code", "known_error": "In our tests on 74 crystals, 83 quadrupole couplings of various elements lay typically 10% from the measured ones, and within 25% four times in five, though small ones can be far off."}, "notes": ["The gradients are for atoms at rest. Vzz is the tensor's principal value of largest size. A coupling is the size of eQVzz/h, for the isotope's tabulated quadrupole moment Q (Stone, IAEA, INDC(NDS)-0833, 2021).", "The gradient at Ni is less sure than the known error says. In our repeats of gradients over 0.3 × 10²¹ V/m² that passed our other checks, our DFT code's and VASP's sizes differed by over a quarter at 17 of 48 sites of Ni and 12 of 44 of Ir, against 4% of all others."], "caution": "Some of these results are doubtful; see the notes after them.", "values": {"sites": {"Ti": {"Vzz_1e21_V_per_m2": -2.83, "asymmetry": 0.76, "Vzz_axis": "at right angles to c", "isotope": "49Ti", "quadrupole_coupling_size_MHz": 16.9, "highest_NQR_line_MHz": 3.4}, "Ni": {"Vzz_1e21_V_per_m2": 4.15, "asymmetry": 0.21, "isotope": "61Ni", "quadrupole_coupling_size_MHz": 16.3, "highest_NQR_line_MHz": 8.19}, "Ag": {"Vzz_1e21_V_per_m2": 13.2, "asymmetry": 0.0}}}, "structure": {"cell": {"a": 6.94, "c": 2.928}, "sites": [["Ti", "4g", 0.1645, 0.6645, 0], ["Ni", "4h", 0.3716, 0.8716, 0.5], ["Ag", "2b", 0, 0, 0.5]], "relaxed_in": "r²SCAN", "starting_structure": "a calculated one from the Alexandria database"}, "ground_state": {"method": "r²SCAN", "program": "our DFT code", "energy_above_hull_meV_per_atom": 40, "magnetic_order": "none"}, "notes_on_the_results": {"notes": ["At Ni and Ag, a coarser mesh of k-points may change the gradient by up to a quarter, or by 0.04 × 10²¹ V/m² where it is small."]}, "run_times": {"this_property": ["Our DFT code, r²SCAN single point with electric field gradients (10 atoms, 2,744 k-points): 19 s on 16 vCPUs (AMD EPYC).", "Our DFT code, r²SCAN single point with electric field gradients (10 atoms, 1,300 k-points): 43 s on 4 vCPUs (AMD EPYC).", "Together these used 7.9 vCPU-minutes."]}}